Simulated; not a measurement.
{"formula": "MgGaAl", "space_group": "F-43m", "property": "band gap", "method": {"name": "HSE06, without phonons or spin–orbit coupling", "program": "dft", "known_error": "In our tests HSE06 closed several narrow gaps, of up to 0.3 eV, and an optical one of 0.75 eV. A zero can also be false where the real crystal has a lower symmetry."}, "caution": "The crystal's structure or ground state is in some doubt; see the notes after the results.", "structure": {"cell": {"a": 6.192}, "sites": [["Mg", "4a", 0, 0, 0], ["Ga", "4c", 0.25, 0.25, 0.25], ["Al", "4b", 0.5, 0.5, 0.5]], "relaxed_in": "r²SCAN", "starting_structure": "a calculated one from the Alexandria database"}, "values": {"band_gap_eV": 0.0}, "ground_state": {"method": "r²SCAN", "program": "dft", "energy_above_hull_meV_per_atom": 15, "band_gap_eV": 0.0, "magnetic_order": "none"}, "notes_on_the_results": {"notes": ["The remaining notes are on the crystal's structure and ground state.", "The crystal lies 15 meV per atom above another structure of this formula, one from Alexandria in space group Pnma."]}, "run_times": {"this_property": ["HSE06 single point with band energies (3 atoms, 6×6×6 k-mesh, bands at 1 k-point): 7 s on 16 vCPUs (Intel Xeon)."]}}